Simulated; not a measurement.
{"formula": "NaBa2ReO6", "space_group": "Fm-3m", "property": "surface energy and band edges", "of": {"face": "(1 1 1)", "termination": "half a plane of Na, with Ba at 1.20 Å beneath it as cut"}, "method": {"name": "r²SCAN on a slab, with HSE06 for the band edges that are marked so", "program": "dft", "known_error": "In our tests on ten faces, ionisation energies were on average 0.4 eV off in HSE06 and 0.8 in r²SCAN, and up to 1.1 and 1.7 too low (MgO), and seven faces' affinities 0.3 and 0.4 eV off on average, and up to 0.9 and 1.2; the surface energy is untested."}, "notes": ["The cut leaves half of one plane on each side, and a face that ends in a whole plane can have very different values.", "The cut breaks 20.1 Ba–O (2.94 Å) and 10.1 Na–O (2.27 Å) bonds per nm², for the two new faces together.", "The slab is bare and stoichiometric. A learned potential (PET-OMat) chose its cut and starting positions, from which r²SCAN relaxed it, with its middle held. A reconstruction may have been missed.", "The values leave out spin–orbit coupling.", "The remaining notes are on the crystal's structure and ground state.", "The gap in r²SCAN is typically 20 to 30% too narrow, by our tests."], "structure": {"cell": {"a": 8.296}, "sites": [["Na", "4a", 0, 0, 0], ["Ba", "8c", 0.25, 0.25, 0.25], ["Re", "4b", 0.5, 0.5, 0.5], ["O", "24e", 0.274, 0, 0]], "relaxed_in": "r²SCAN", "starting_structure": "a measured one from the Crystallography Open Database", "slab": {"atoms": 100, "thickness_A": 23.9, "surface_cell": {"a": 5.87, "b": 10.16, "gamma": 90.0}}}, "values": {"surface_energy_J_per_m2": 0.74, "ionisation_energy_eV": 3.99, "electron_affinity_eV": 1.63, "ionisation_energy_hse06_eV": 4.67, "electron_affinity_hse06_eV": 1.37, "gap_at_face_eV": 2.36, "tensile_surface_stress_averaged_over_directions_N_per_m": 0.5, "outer_atoms_move_out_from_slab_middle_A": {"Na": -0.11}}, "ground_state": {"method": "r²SCAN", "program": "dft", "energy_above_hull_meV_per_atom": 0, "magnetic_order": "none"}, "run_times": {"this_property": ["The learned potential PET-OMat, first guess at the structure, which DFT may not use (10 atoms): 7 s on 4 vCPUs (AMD EPYC).", "The learned potential PET-OMat, screening and relaxations of candidate slabs, 3 runs (at most 128 atoms): from 86 s (1 face) to 5.2 min (7 faces) on 16 vCPUs (Intel Xeon), summing to 8.9 min.", "r²SCAN relaxation in a fixed cell, 8 runs (cell with vacuum): from 14 s (60 atoms, 6 k-points, 7 steps) to 48 s (100 atoms, 4 k-points, 6 steps) on 16 vCPUs, summing to 3.9 min.", "r²SCAN single point, 9 runs: from 13 s (10 atoms, 96 k-points) to 79 s (50 atoms, 16 k-points, cell with vacuum) on 4 vCPUs (Intel Xeon), summing to 6.6 min.", "r²SCAN single point, 8 runs (cell with vacuum): from 10 s (60 atoms, 9 k-points) to 45 s (100 atoms, 9 k-points) on 16 vCPUs, summing to 3.3 min.", "r²SCAN single point with band energies, 4 runs (cell with vacuum): from 26 s (60 atoms, 12 k-points, bands at 22 k-points) to 2.7 min (100 atoms, 8 k-points, bands at 18 k-points) on 16 vCPUs, summing to 6.6 min.", "r²SCAN single point with band energies (10 atoms, 4×4×4 k-mesh, bands at 1 k-point): 7 s on 4 vCPUs (Intel Xeon).", "HSE06 single point (10 atoms, 4×4×4 k-mesh): 9 s on 16 vCPUs (AMD EPYC).", "HSE06 single point, 4 runs (cell with vacuum): from 40 s (30 atoms, 9 k-points) to 95 s (60 atoms, 4 k-points) on 16 vCPUs, summing to 4.1 min.", "Together these used 7.7 vCPU-hours.", "These runs were for 4 cuts of its faces together."]}}